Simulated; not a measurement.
{"formula": "Bi10O12(SeO4)3", "space_group": "C2", "property": "electronic permittivity and Born charges", "method": {"name": "HSE06 perturbation theory, with the ions held, on the structure from r²SCAN", "program": "dft", "known_error": "In our tests of HSE06 on 19 crystals without moments, the electronic permittivity was typically 2% from the measured one, and at worst 35% too low."}, "notes": ["The indices and the reflectance, at normal incidence, hold well below the gap and above the vibrations, and the polarisability is by Clausius and Mossotti's relation. A single permittivity is a mean over directions, and the single index and the reflectance follow from the mean electronic permittivity. The principal indices are listed lowest first, and the birefringence is their spread.", "Tensors have x along a and y in the plane of a and b, and a Born tensor is that of the atom at its site's listed position, with a row for each direction of the field. An element's sites are numbered in the structure's order.", "The structure's stability wasn't tested in HSE06.", "The values leave out spin–orbit coupling.", "The remaining notes are on the crystal's structure and ground state.", "With spin–orbit coupling a gap in r²SCAN is usually too narrow, so it needn't be nearer the real one than the gap without."], "caution": "The crystal's structure or ground state is in some doubt; see the notes after the results.", "structure": {"cell": {"a": 23.791, "b": 5.706, "c": 8.502, "beta": 97}, "sites": [["Bi", "4c", 0.0347, 0, 0.3156], ["Bi", "4c", 0.077, 0.4985, 0.5877], ["Bi", "4c", 0.1463, 0.4959, 0.2398], ["Bi", "4c", 0.1933, 0.9236, 0.5443], ["Bi", "4c", 0.2412, 0.4961, 0.8152], ["Se", "2a", 0, 0.4875, 0], ["Se", "4c", 0.1304, 0.9728, 0.9177], ["O", "2b", 0, 0.2064, 0.5], ["O", "2b", 0, 0.7231, 0.5], ["O", "4c", 0.0201, 0.3278, 0.8553], ["O", "4c", 0.0526, 0.6543, 0.079], ["O", "4c", 0.0798, 0.9031, 0.7759], ["O", "4c", 0.1007, 0.274, 0.3942], ["O", "4c", 0.1077, 0.7578, 0.4154], ["O", "4c", 0.1127, 0.0972, 0.0794], ["O", "4c", 0.1686, 0.7366, 0.9735], ["O", "4c", 0.1739, 0.1518, 0.8371], ["O", "4c", 0.1771, 0.5726, 0.6336], ["O", "4c", 0.2207, 0.7593, 0.3395], ["O", "4c", 0.2235, 0.2758, 0.3129]], "relaxed_in": "r²SCAN", "starting_structure": "a guess, made by putting other elements into another crystal's structure, and relaxing or resizing it with learned potentials"}, "values": {"electronic_permittivity": 4.5, "refractive_index": 2.12, "principal_refractive_indices": [2.069, 2.127, 2.17], "birefringence": 0.102, "reflectance_below_the_gap": 0.129, "electronic_polarisability_Å3_per_formula_unit": 73.7, "electronic_permittivity_tensor": [[4.71, 0, 0.02], [0, 4.52, 0], [0.02, 0, 4.28]], "born_charges_e": [{"site": "Bi1", "mean": 4.64, "tensor": [[4.84, -0.2, -0.23], [-0.49, 5.28, -0.03], [0, -0.25, 3.8]]}, {"site": "Bi2", "mean": 4.35, "tensor": [[5.62, 0.4, -0.03], [0.11, 4.03, 0.46], [-0.16, 0.37, 3.4]]}, {"site": "Bi3", "mean": 4.62, "tensor": [[5.25, -0.27, 0.01], [-0.06, 4.79, -0.12], [0.24, -0.08, 3.81]]}, {"site": "Bi4", "mean": 3.91, "tensor": [[4.01, 0.16, 0.48], [0.2, 3.84, -0.09], [0.27, 0.02, 3.9]]}, {"site": "Bi5", "mean": 3.94, "tensor": [[3.93, -0.32, -0.45], [-0.51, 4.21, -0.04], [-0.39, -0.24, 3.69]]}, {"site": "Se1", "mean": 4.02, "tensor": [[3.82, 0, 0.51], [0, 3.36, 0], [0.37, 0, 4.86]]}, {"site": "Se2", "mean": 4.01, "tensor": [[3.8, 0.08, 0.12], [0.02, 3.65, -0.12], [0.04, -0.26, 4.59]]}, {"site": "O1", "mean": -2.78, "tensor": [[-3.02, 0, 0.85], [0, -3.03, 0], [0.77, 0, -2.3]]}, {"site": "O2", "mean": -2.82, "tensor": [[-3.73, 0, -0.12], [0, -3.01, 0], [0.1, 0, -1.71]]}, {"site": "O3", "mean": -1.88, "tensor": [[-1.37, -0.03, 0.27], [-0.03, -1.75, -0.78], [0.28, -0.9, -2.52]]}, {"site": "O4", "mean": -1.98, "tensor": [[-2.38, -0.35, -0.88], [-0.29, -1.6, -0.47], [-0.87, -0.49, -1.97]]}, {"site": "O5", "mean": -1.88, "tensor": [[-2.07, -0.2, -0.77], [-0.17, -1.49, -0.45], [-0.67, -0.46, -2.08]]}, {"site": "O6", "mean": -2.6, "tensor": [[-2.58, -0.97, 0.72], [-0.73, -3.08, -0.55], [0.68, -0.16, -2.13]]}, {"site": "O7", "mean": -2.76, "tensor": [[-3.37, 0.19, -0.08], [0.69, -2.82, 0.16], [-0.19, 0.07, -2.1]]}, {"site": "O8", "mean": -1.91, "tensor": [[-1.45, 0.2, 0.48], [0.1, -1.77, -0.74], [0.42, -0.86, -2.51]]}, {"site": "O9", "mean": -2.02, "tensor": [[-1.79, 0.37, -0.06], [0.59, -2.23, 0.39], [-0.03, 0.29, -2.06]]}, {"site": "O10", "mean": -2.05, "tensor": [[-2.0, -0.8, 0.51], [-0.82, -2.1, 0.29], [0.62, 0.55, -2.05]]}, {"site": "O11", "mean": -2.47, "tensor": [[-3.22, -0.34, -0.93], [-0.11, -2.21, 0.64], [-0.83, 0.72, -2.0]]}, {"site": "O12", "mean": -2.54, "tensor": [[-2.45, -0.6, 0.69], [-0.83, -2.66, 0.34], [0.5, -0.32, -2.51]]}, {"site": "O13", "mean": -2.58, "tensor": [[-3.29, 0.91, -0.47], [0.94, -2.77, -0.23], [-0.52, -0.23, -1.69]]}]}, "ground_state": {"method": "r²SCAN", "program": "dft", "energy_above_hull_meV_per_atom": 0, "magnetic_order": "none"}, "notes_on_the_results": {"notes": ["The remaining notes are on the crystal's structure and ground state.", "The ground state's band edges weren't searched for again with spin–orbit coupling, so its gap with that may be too wide.", "Without spin–orbit coupling, a wide gap in r²SCAN of an oxide of Bi is typically within about 10% of the measured edge of absorption."]}, "run_times": {"this_property": ["HSE06 single point (37 atoms, 6 k-points): 33 s on 16 vCPUs (AMD EPYC).", "HSE06 DFPT permittivity and Born charges with their ground state (37 atoms, 6 k-points, further k-points of its own for the field's response): 3.2 min on 16 vCPUs (AMD EPYC).", "Together these used 59 vCPU-minutes."]}}